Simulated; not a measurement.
{"formula": "EuF2", "space_group": "Fm-3m", "property": "the elastic constants, and the bulk, shear and Young's moduli, in a hybrid", "method": {"name": "small strains in a hybrid, starting from the crystal as relaxed in HSEsol", "program": "dft", "run_in": "HSEsol", "as_run": ["The DFT code strained the relaxed crystal in HSEsol. Its stresses aren't corrected for its coarse k-mesh, since r²SCAN may not hold this insulator's state."], "in_general": "The crystal is strained slightly along each independent direction, in the hybrid that relaxed it and its own magnetic order. Each cell's atoms are relaxed on a coarse k-mesh, and r²SCAN's change of stress on a fine one corrects for that, except in a magnetic or correlated insulator, or where a strain nearly closes r²SCAN's gap. The moduli are Hill's means at 0 K. The DFT code relaxes the crystal and each strained cell's atoms, and gives the stresses. Our own scripts combine them and fit the constants."}, "caution": "Some of these results are doubtful; see the notes after them.", "values": {"bulk_modulus_in_GPa": 78, "shear_modulus_in_GPa": 34, "Young's_modulus_in_GPa": 90}, "structure": {"cell": {"a": 5.776}, "sites": [["Eu", "4a", 0, 0, 0], ["F", "8c", 0.25, 0.25, 0.25]], "relaxed_in": "HSEsol", "starting_structure": "a measured one from the Crystallography Open Database"}, "notes_on_the_results": {"notes": ["The DFT code strained the relaxed crystal in HSEsol. Its stresses aren't corrected for its coarse k-mesh, since r²SCAN may not hold this insulator's state.", "Elastic constants in GPa (atoms relaxed under strains of about 1%, averaged over magnetic domains): C₁₁ = 128, C₁₂ = 52.5, C₄₄ = 32.4.", "A polycrystal, by Hill's mean: bulk modulus 77.7 GPa, shear modulus 34.5 GPa, Young's modulus 90.1 GPa, Poisson's ratio 0.31."]}, "run_times": {"this_calculation": ["HSEsol relaxation in a fixed cell for the elastic constants, 5 runs (6 atoms, 108 k-points, spin-polarised): from 30 s (1 step) to 2.4 min (4 steps) on 16 vCPUs (AMD EPYC), summing to 8.7 min."]}}